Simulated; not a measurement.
{"formula": "MgZr6Bi", "space_group": "Amm2", "property": "relaxed structure and formation energy", "method": {"name": "r²SCAN", "program": "our DFT code", "known_error": "On alloys and other crystals with few anions or none in our tests, it missed measured formation enthalpies by 0.05 eV per atom and volumes by 1.5% on average. Its competing phases and elements may have used any of our builds. Put on one zero, their energies agreed within 0.13 meV per atom in nine of ten, but about one magnetic run in fifty ended in another state."}, "notes": ["A learned potential took the relaxation's first steps, and DFT finished it. No distortion of lower symmetry was looked for, except any that an order of spins or orbitals brings, so the crystal may be unstable against one.", "The values with spin–orbit coupling rest on a further run, with no atom moved. All the others leave it out. In our tests on six compounds, our DFT code and VASP differed by 0.01 eV per atom on average in the coupling's effect on the formation energy.", "The hull is built from a list of measured and predicted phases of these elements, in the same method. Most of those were relaxed by a learned potential and then loosely by DFT, which in a few left the potential's cell as it was.", "In our tests the cohesive energies of 22 transition metals missed by 0.4 eV per atom on average, and a compound carries its elements' errors in proportion.", "Without spin–orbit coupling, which lowers free atoms of Tl, Pb, Bi and Po, the cohesive energy is too high.", "The states at the Fermi level are averaged over about 0.1 eV.", "A label such as Zr1 counts that element's sites, in the structure's order.", "The formation energy is relative to hcp Mg, ω-Zr (lower in r²SCAN than its usual form) and rhombohedral Bi.", "Our list of phases has no other structure of this formula, so none was compared."], "structure": {"cell": {"a": 5.228, "b": 6.438, "c": 10.986}, "sites": [["Mg", "2a", 0, 0, 0], ["Zr", "2b", 0.5, 0, 0.1774], ["Zr", "2b", 0.5, 0, 0.6784], ["Zr", "4d", 0, 0.2465, 0.7429], ["Zr", "4e", 0.5, 0.2453, 0.9278], ["Bi", "2a", 0, 0, 0.4934]], "relaxed_in": "r²SCAN", "before_relaxation": {"source": "a calculated one from the Alexandria database", "space_group": "Amm2", "cell": {"a": 5.239, "b": 6.42, "c": 11.038}, "sites": [["Mg", "2a", 0, 0, 0], ["Zr", "2b", 0.5, 0, 0.1755], ["Zr", "2b", 0.5, 0, 0.6762], ["Zr", "4d", 0, 0.2463, 0.7434], ["Zr", "4e", 0.5, 0.2438, 0.9245], ["Bi", "2a", 0, 0, 0.4929]]}}, "values": {"formation_energy_eV_per_atom": -0.074, "energy_above_hull_meV_per_atom": 94, "cohesive_energy_eV_per_atom": 4.84, "band_gap_eV": 0.0, "states_at_fermi_level_per_eV_per_atom": 0.92, "unenhanced_sommerfeld_coefficient_mJ_per_K2_per_mol_of_atoms": 2.17, "density_g_per_cm3": 7.01, "volume_Å3_per_atom": 23.11, "magnetic_order": "none", "formation_energy_with_spin_orbit_eV_per_atom": -0.058, "band_gap_with_spin_orbit_eV": 0.0, "states_at_fermi_level_with_spin_orbit_per_eV_per_atom": 0.92, "dimensions_of_bonding": 3, "is_polar": true, "nearest_neighbours_Å": {"Mg–Zr": 3.13, "Zr–Zr": 3.14, "Zr–Bi": 3.17}, "neighbours": {"Mg": "10 Zr at 3.13 to 3.26 Å and 2 Bi at 3.22 Å [anticuboctahedron]", "Zr1": "10 Zr (6 at 3.16, 2 at 3.20 and 2 at 3.22 Å) and 2 Mg at 3.26 Å [anticuboctahedron]", "Zr2": "10 Zr at 3.14 to 3.22 Å and 2 Bi at 3.31 Å [anticuboctahedron]", "Zr3": "2 Mg at 3.13 and 3.24 Å, 8 Zr at 3.14 to 3.31 Å and 2 Bi at 3.17 and 3.20 Å [anticuboctahedron]", "Zr4": "2 Mg at 3.16 Å, 8 Zr at 3.16 to 3.31 Å and 2 Bi at 3.17 Å [anticuboctahedron]", "Bi": "10 Zr (6 at 3.17, 2 at 3.20 and 2 at 3.31 Å) and 2 Mg at 3.22 Å [anticuboctahedron]"}, "lowest_mixture_of_other_formulas": [{"formula": "Zr3Bi", "space_group": "I-4", "share_of_atoms": 0.5, "formation_energy_eV_per_atom": -0.324, "structure_is_from": "the Materials Project"}, {"formula": "MgZr", "space_group": "P4/nmm", "share_of_atoms": 0.25, "formation_energy_eV_per_atom": -0.023, "structure_is_from": "OQMD"}, {"formula": "Zr", "share_of_atoms": 0.25}], "energy_above_that_mixture_meV_per_atom": 94}, "notes_on_the_results": {"notes": ["No lower state came from starting with parallel or opposed spins."]}, "run_times": {"relaxation_and_ground_state": ["The learned potential PET-MAD, first guess at the structure, which DFT may not use (8 atoms): 11 s on 4 vCPUs (Intel Xeon).", "Our DFT code, r²SCAN single point, 15 runs (8 atoms): from 14 s (192 k-points, light settings) to 42 s (192 k-points, spin-polarised, light settings) on 4 vCPUs (AMD EPYC), summing to 7.5 min.", "Our DFT code, r²SCAN single point, 4 runs (16 atoms, 96 k-points, spin-polarised, light settings): 18 to 23 s each on 16 vCPUs (AMD EPYC), summing to 79 s.", "Our DFT code, r²SCAN relaxation (8 atoms, 216 k-points, 8 steps): 18 s on 16 vCPUs (AMD EPYC).", "Our DFT code, r²SCAN single point with band energies (8 atoms, 252 k-points, bands at 211 k-points): 15 s on 16 vCPUs (AMD EPYC).", "Our DFT code, r²SCAN single point with density of states (8 atoms, 126 k-points, 1,008-point k-mesh for the density of states): 11 s on 16 vCPUs (AMD EPYC).", "Our DFT code, r²SCAN+SOC single point with density of states (8 atoms, 126 k-points, 1,008-point k-mesh for the density of states): 37 s on 16 vCPUs (AMD EPYC).", "Together these used 73 vCPU-minutes."]}}